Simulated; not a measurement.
{"formula": "RbAg4Br7", "space_group": "Immm", "property": "band gap", "method": {"name": "HSE06, without phonons or spin–orbit coupling", "program": "dft", "known_error": "In our tests HSE06 closed several narrow gaps, of up to 0.3 eV, and an optical one of 0.75 eV. A zero can also be false where the real crystal has a lower symmetry."}, "notes": ["The calculation keeps the crystal's symmetry, so it could miss a gap that needs orbitals or charges to order, or atoms to pair."], "caution": "The crystal's structure or ground state is in some doubt; see the notes after the results.", "values": {"band_gap_eV": 0.0}, "structure": {"cell": {"a": 5.519, "b": 5.551, "c": 21.403}, "sites": [["Rb", "2a", 0, 0, 0], ["Ag", "4i", 0, 0, 0.3785], ["Ag", "4j", 0.5, 0, 0.2492], ["Br", "2c", 0.5, 0.5, 0], ["Br", "4i", 0, 0, 0.252], ["Br", "4j", 0.5, 0, 0.1172], ["Br", "4j", 0.5, 0, 0.3819]], "relaxed_in": "r²SCAN+rVV10", "starting_structure": "a calculated one from the Alexandria database"}, "ground_state": {"method": "r²SCAN+rVV10", "program": "dft", "energy_above_hull_meV_per_atom": 10, "band_gap_eV": 0.0, "magnetic_order": "none"}, "notes_on_the_results": {"notes": ["The remaining notes are on the crystal's structure and ground state.", "The crystal's structure is within 0.1 Å of space group I4/mmm.", "The crystal's relaxation began in space group Imm2 with 12 atoms in the primitive cell, and ended within 0.03 Å of the higher symmetry of space group Immm.", "By the formula's charges, there are holes on its Ag or its anions, which r²SCAN+rVV10 may spread too far. So the real crystal may have moments or a gap, as most other salts with such holes do in our calculations."]}, "run_times": {"this_property": ["HSE06 single point with band energies (12 atoms, 64 k-points, bands at 4 k-points): 33 s on 16 vCPUs (AMD EPYC).", "HSE06 single point (12 atoms, 64 k-points): 1.9 min on 16 vCPUs (Intel Xeon).", "Together these used 40 vCPU-minutes."]}}